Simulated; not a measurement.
{"series": "Gd on In's site in different crystals", "what_changes": "the host, in order of its band gap", "about": "These values are gathered from the members' own records, and the series may have further members that aren't given here. A pair of members is compared in the methods that have both. The methods disagree on it if two put it in opposite orders, each by more than any stated margin, and it's otherwise too close to tell if one is within that margin. Signs are counted likewise. A percentage is null where the mean size is within the margin. Agreement between methods doesn't show that they're right.", "quantities": [{"quantity": "the donor level, at which it stops being positive, in eV below the conduction-band bottom", "methods_and_checks": ["Each member is one guest atom in a supercell at one k-point, corrected for the cell's size, and usually by a larger cell in r²SCAN, which in narrow gaps has four. With VASP its structures were searched for in PBEsol and relaxed in r²SCAN, with rVV10 where that is named. The hybrids HSE06 and DD-RSH-CAM, in our DFT code, start mainly from those and from each other's, and r²SCAN's levels are set against HSE06's band edges, so the three aren't independent. Spin–orbit coupling is left out. Where an element has several sites, members may be on different ones. A value that isn't settled is left out, and the members' own records have further doubts. On 104 measured levels r²SCAN was 14% of the gap off on average, which passed our mark. It missed on 3d metals on a site and in Ge. On 105 measured levels HSE06 was 13% of the gap off on average, which passed our mark. It missed on 3d metals on a site, on interstitials and in Ge. On 98 measured levels DD-RSH-CAM was 16% of the gap off on average, which passed our mark. It missed on 3d metals on a site, on interstitials, in Ge, on single acceptors, on interstitial hydrogen and on 3d metals. The tests of the method as it's run here weren't blind: the calculation, and our rules for which values count, were refined after results on those cases had been seen, though nothing was fitted to them. In earlier blind tests against measurement, all three passed our mark on hydrogen and missed it on single donors, and r²SCAN passed it on 3d metals and missed it on single acceptors. A level in the gap is never negative, so the tally of signs says nothing here."], "members": [{"member": "InSb (F-43m)", "note": "None was found in each method. Its 4f electrons are held in the core."}, {"member": "InAs (F-43m)", "note": "None was found in each method. Its 4f electrons are held in the core."}, {"member": "In3AlAs4 (P-43m)", "note": "None was found in each method. Its 4f electrons are held in the core."}, {"member": "InP (F-43m)", "note": "None was found in each method. Its 4f electrons are held in the core."}, {"member": "In2O3 (Ia-3)", "note": "None is counted, though there may be one, in each method. Its 4f electrons are held in the core."}, {"member": "ZnInGaO4 (R3m)", "note": "None is counted, though there may be one, in r²SCAN. It isn't settled in HSE06. Its 4f electrons are held in the core. It has no larger supercell.", "DD-RSH-CAM": 3.35}, {"member": "InAl3As4 (P-43m)", "note": "None was found in each method. Its 4f electrons are held in the core."}, {"member": "InAlP2 (P-4m2)", "note": "None was found in each method. Its 4f electrons are held in the core."}, {"member": "InAl3P4 (P-43m)", "note": "None was found in each method. Its 4f electrons are held in the core."}, {"member": "InAl7N8 (Cm)", "note": "It rests on a trapped carrier's orbital in r²SCAN. Its 4f electrons are held in the core.", "r²SCAN": 3.86, "HSE06": 4.16, "DD-RSH-CAM": 4.26}]}, {"quantity": "formation energy from the elements at 0 K, with the Fermi level in mid-gap, in eV", "methods_and_checks": ["The guest comes from its element at 0 K, and any atom that it replaces returns to its own, so no compound limits their chemical potentials. The Fermi level is in the middle of HSE06's gap, and each method has its own lowest charge there. The elements have r²SCAN's structures and magnetic orders in each method, but for weak moments and moves worth under 0.05 eV, and any change that r²SCAN found in a larger supercell is added in each. Unless it's noted otherwise, the r²SCAN and rev-vdW-DF2 values are VASP's, shifted by our DFT code's difference from it on single points in r²SCAN. The HSE06 value comes from the same code and supercells as its levels, with no dispersion forces. The rev-vdW-DF2 value comes from single points in VASP on r²SCAN's structures and spins, at each charge within 0.5 eV of the lowest in r²SCAN. HSE06's and rev-vdW-DF2's formation energies haven't been checked against measurements."], "members": [{"member": "InSb (F-43m)", "note": "The 4f electrons of Gd are held in the core, in the metal too, which may move all these values alike by some tenths of an eV. Its 4f electrons are held in the core.", "r²SCAN+rVV10": -0.59, "HSE06": -0.58, "rev-vdW-DF2": -0.36}, {"member": "InAs (F-43m)", "note": "The 4f electrons of Gd are held in the core, in the metal too, which may move all these values alike by some tenths of an eV. Its 4f electrons are held in the core.", "r²SCAN+rVV10": -1.16, "HSE06": -1.12, "rev-vdW-DF2": -0.9}, {"member": "In3AlAs4 (P-43m)", "note": "The 4f electrons of Gd are held in the core, in the metal too, which may move all these values alike by some tenths of an eV. Its 4f electrons are held in the core.", "r²SCAN+rVV10": -1.09, "HSE06": -1.07, "rev-vdW-DF2": -0.83}, {"member": "InP (F-43m)", "note": "The 4f electrons of Gd are held in the core, in the metal too, which may move all these values alike by some tenths of an eV. Its 4f electrons are held in the core.", "r²SCAN+rVV10": -1.23, "HSE06": -1.24, "rev-vdW-DF2": -1.05}, {"member": "In2O3 (Ia-3)", "note": "The shift of VASP's values is 0.31 eV upwards. The 4f electrons of Gd are held in the core, in the metal too, which may move all these values alike by some tenths of an eV. Its 4f electrons are held in the core.", "r²SCAN": -4.29, "HSE06": -4.5, "rev-vdW-DF2": -4.2}, {"member": "ZnInGaO4 (R3m)", "note": "The shift of VASP's values is 0.30 eV upwards. The 4f electrons of Gd are held in the core, in the metal too, which may move all these values alike by some tenths of an eV. Its 4f electrons are held in the core. It has no larger supercell.", "r²SCAN": -4.22, "rev-vdW-DF2": -4.16}, {"member": "InAl3As4 (P-43m)", "note": "The 4f electrons of Gd are held in the core, in the metal too, which may move all these values alike by some tenths of an eV. Its 4f electrons are held in the core.", "r²SCAN": -0.71, "HSE06": -0.72, "rev-vdW-DF2": -0.5}, {"member": "InAlP2 (P-4m2)", "note": "The 4f electrons of Gd are held in the core, in the metal too, which may move all these values alike by some tenths of an eV. Its 4f electrons are held in the core.", "r²SCAN": -0.98, "HSE06": -1.03, "rev-vdW-DF2": -0.85}, {"member": "InAl3P4 (P-43m)", "note": "The 4f electrons of Gd are held in the core, in the metal too, which may move all these values alike by some tenths of an eV. Its 4f electrons are held in the core.", "r²SCAN": -0.72, "HSE06": -0.77, "rev-vdW-DF2": -0.6}, {"member": "InAl7N8 (Cm)", "note": "The shift of VASP's values is 0.23 eV upwards. The 4f electrons of Gd are held in the core, in the metal too, which may move all these values alike by some tenths of an eV. Its 4f electrons are held in the core.", "r²SCAN": -1.53, "HSE06": -1.57, "rev-vdW-DF2": -1.52}], "agreement": {"margin": 0.1, "all methods": {"on_each_member's_sign": {"agree": 10, "disagree": 0}, "on_each_pair's_order": {"agree": 35, "disagree": 0, "too_close_to_tell": 6}}, "HSE06 against rev-vdW-DF2": {"on_each_member's_sign": {"agree": 9, "disagree": 0}, "on_each_pair's_order": {"agree": 32, "disagree": 0, "too_close_to_tell": 4}, "mean_difference": -0.199, "mean_absolute_difference_as_percent_of_the_mean_size": 16.6, "mean_absolute_difference_in_changes_between_members_as_percent_of_their_mean_size": 6.8}, "r²SCAN against rev-vdW-DF2": {"on_each_member's_sign": {"agree": 6, "disagree": 0}, "on_each_pair's_order": {"agree": 13, "disagree": 0, "too_close_to_tell": 2}, "mean_difference": -0.103, "mean_absolute_difference_as_percent_of_the_mean_size": 5.2, "mean_absolute_difference_in_changes_between_members_as_percent_of_their_mean_size": 4.2}, "r²SCAN+rVV10 against rev-vdW-DF2": {"on_each_member's_sign": {"agree": 4, "disagree": 0}, "on_each_pair's_order": {"agree": 4, "disagree": 0, "too_close_to_tell": 2}, "mean_difference": -0.232, "mean_absolute_difference_as_percent_of_the_mean_size": 29.6, "mean_absolute_difference_in_changes_between_members_as_percent_of_their_mean_size": 12.6}}}]}